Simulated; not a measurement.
{"formula": "Sr2Pt4InGe3", "space_group": "P-4m2", "property": "plasma frequency and Fermi velocity", "method": {"name": "r²SCAN", "program": "The DFT code and BoltzTraP2 26.3.1", "known_error": "In our tests on 28 metals, its plasma frequencies missed the measured ones by 13% in the median and were mostly too high, most of all in the magnets Fe and FeSn, at 1.7 and 2.6 times the measured."}, "notes": ["BoltzTraP2 interpolated the bands from 654 irreducible k-points. The sums over the Fermi surface are at 300 K, without spin–orbit coupling. The plasma frequency is Drude's, unscreened. All electrons are taken to have one mean free path λ, which isn't calculated. Correlations that make electrons heavier are left out."], "structure": {"cell": {"a": 4.437, "c": 10.396}, "sites": [["Sr", "2g", 0, 0.5, 0.2442], ["Pt", "1a", 0, 0, 0], ["Pt", "1b", 0.5, 0.5, 0], ["Pt", "2g", 0, 0.5, 0.6417], ["In", "1c", 0.5, 0.5, 0.5], ["Ge", "1d", 0, 0, 0.5], ["Ge", "2g", 0, 0.5, 0.8797]], "relaxed_in": "r²SCAN", "starting_structure": "a calculated one from the Alexandria database"}, "values": {"plasma_frequency_eV": 4.48, "rms_fermi_velocity_1e5_m_per_s": 5.63, "resistivity_times_mean_free_path_1e-16_ohm_m2": 14.3, "lowest_plasma_frequency_eV": 3.24, "highest_plasma_frequency_eV": 4.99, "resistivity_times_mean_free_path_along_best_axis_1e-16_ohm_m2": 11.3, "resistivity_times_mean_free_path_along_worst_axis_1e-16_ohm_m2": 30.4}, "ground_state": {"method": "r²SCAN", "program": "dft", "energy_above_hull_meV_per_atom": 28, "magnetic_order": "none"}, "notes_on_the_results": {"notes": ["The plasma frequency is 4.99 eV in the ab plane and 3.24 along c, with a root mean square of 4.48. On their own k-mesh, these sums have 0.50 states per eV and atom at the Fermi level.", "The resistivity times λ is 11.3 × 10⁻¹⁶ Ω m² in the ab plane and 30.4 along c, with a harmonic mean of 14.3."]}, "run_times": {"this_property": ["r²SCAN single point with band energies (10 atoms, 256 k-points, bands at 50 k-points): 48 s on 4 vCPUs (Intel Xeon).", "r²SCAN single point with band energies, 6 runs (10 atoms, 256 k-points): from 17 s (bands at 105 k-points) to 37 s (bands at 320 k-points) on 16 vCPUs (AMD EPYC), summing to 2.9 min.", "BoltzTraP2, band interpolation and Boltzmann transport, 4 runs (10 atoms, 8 bands): from 5 s (50 irreducible k-points) to 8 s (654 irreducible k-points) on 4 vCPUs (AMD EPYC), summing to 26 s.", "Together these used 51 vCPU-minutes."]}}